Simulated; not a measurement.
{"formula": "CuFeS2", "space_group": "I-42d", "property": "the band gap in LAK, TASK, mTASK or HLE17, semilocal stand-ins for a hybrid", "method": {"name": "a meta-GGA made for gaps, starting from the crystal as relaxed in r²SCAN", "program": "VASP 6.6.1", "settings": {"functional": "mTASK"}, "run_in": "mTASK", "in_general": "Each meta-GGA is self-consistent on the ground state's structure and magnetic order, without spin–orbit coupling. In our tests against measured gaps, mean errors for s–p semiconductors and wide-gap insulators were: TASK +0.1 and −0.5 eV, mTASK +0.4 and +0.5, LAK −0.2 and −2.4, HLE17 −0.3 and −1.7, and r²SCAN −0.6 and −2.5. All were low for oxides with empty d shells, and TASK averaged −0.7 in oxides and fluorides. VASP gives the levels, and our own scripts find the band edges. Any check in GPAW calls Libxc through a wrapper of our own for LAK and HLE17, and makes some of its PAW files afresh."}, "values": {"band_gap_in_mTASK_in_eV": 0.97, "excess_of_the_least_direct_gap_over_the_band_gap_in_mTASK_in_eV": 0.21}, "structure": {"cell": {"a": 5.262, "c": 10.398}, "sites": [["Cu", "4a", 0, 0, 0], ["Fe", "4b", 0, 0, 0.5], ["S", "8d", 0.2548, 0.25, 0.125]], "relaxed_in": "r²SCAN", "starting_structure": "a measured one from the Crystallography Open Database"}, "notes_on_the_results": {"notes": ["Band gap in mTASK, by VASP, on the structure and in the magnetic order that r²SCAN gave: 0.97 eV, indirect, from the zone-boundary point k = (0.5, 0.5, 0) to the zone-boundary point k = (0, 0, 1). The least direct gap is 1.18 eV, at the zone-boundary point k = (0.5, 0.5, 0). Here k is in the reciprocal axes of the conventional cell.", "Band gap in r²SCAN itself, by our DFT code in the ground state: 0.48 eV, indirect, from the zone-boundary point k = (0.5, 0.5, 0) to the zone-boundary point k = (0, 0, 1).", "Moments within atomic spheres in mTASK: Fe 3.70 μB (r²SCAN has 3.36)."]}, "run_times": {"this_calculation": ["VASP, mTASK ground state and band-edge search, including its r²SCAN start (8 atoms, 147 k-points, spin-polarised): 13 min on 16 vCPUs (Intel Xeon)."]}}